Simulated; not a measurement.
{"formula": "LiYPaS4", "space_group": "Imma", "property": "relaxed structure and formation energy", "method": {"name": "r²SCAN+rVV10", "program": "dft", "known_error": "On compounds of Pa to Cm in our tests, with or without rVV10, it missed over 50 measured formation enthalpies by 0.07 to 0.08 eV per atom and 147 volumes by 2.2% on average. Its competing phases and elements may have used any of our builds. Put on one zero, their energies agreed within 0.13 meV per atom in nine of ten, but about one magnetic run in fifty ended in another state."}, "notes": ["A learned potential took the relaxation's first steps, and DFT finished it. No distortion of lower symmetry was looked for, except any that an order of spins or orbitals brings, so the crystal may be unstable against one.", "The values with spin–orbit coupling rest on a further run, with no atom moved and the spins started along c. All the others leave it out. With Pa to Cm we haven't tested the coupling's effect on the formation energy against measurement, and it can differ much between functionals and between programs.", "The hull is built from a list of measured and predicted phases of these elements, in the same method. Most of those were relaxed by a learned potential and then loosely by DFT, which in a few left the potential's cell as it was.", "In our tests the cohesive energies of 22 transition metals missed by 0.4 eV per atom on average, and a compound carries its elements' errors in proportion.", "In our tests the cohesive energies of Th to Cm missed by up to 1 eV per atom.", "A label such as S1 counts that element's sites, in the structure's order.", "The formation energy is relative to bcc Li, hcp Y (ferromagnetic in r²SCAN+rVV10, unlike the real metal; the moments lower that metal by about 40 meV per Y atom), tetragonal Pa and orthorhombic S₈.", "Our list of phases has no other structure of this formula, so none was compared.", "Few compounds of Pa have been made, so a missing competing phase is likelier than usual.", "A partly filled 5f shell has several states in r²SCAN, and a calculation can end in one that is up to 0.1 eV per atom above the lowest, with another gap and another ranking of the magnetic orders.", "The moments on protactinium are the spins alone, without the orbital moment, which opposes the spin and is usually as large or larger. The real moments on protactinium, and their order, may be quite different, or they may vanish.", "Protactinium has no stable isotope, so this crystal is radioactive.", "Its two gaps alone don't show whether spin–orbit coupling has inverted the bands.", "With spin–orbit coupling a gap in r²SCAN+rVV10 is usually too narrow, unless the bands are inverted, so it needn't be nearer the real one than the gap without.", "r²SCAN+rVV10 can choose the wrong magnetic order, or give one to a crystal that really has none."], "caution": "Some of these results are doubtful; see the notes after them.", "values": {"formation_energy_eV_per_atom": -1.982, "energy_above_hull_meV_per_atom": 68, "cohesive_energy_eV_per_atom": 5.57, "band_gap_eV": 0.32, "gap_is_direct": true, "least_direct_gap_eV": 0.32, "density_g_per_cm3": 4.25, "volume_Å3_per_atom": 25.39, "magnetic_order": "ferromagnetic", "kind_of_order_is_decided_in_this_method": false, "net_moment_μB_per_formula_unit": 1.0, "formation_energy_with_spin_orbit_eV_per_atom": -1.982, "band_gap_with_spin_orbit_eV": 0.15, "dimensions_of_bonding": 3, "is_polar": false, "nearest_neighbours_Å": {"Li–S": 2.55, "Pa–S": 2.72, "Y–S": 2.73}, "neighbours": {"Li": "4 S (2 at 2.55 and 2 at 2.58 Å) [LiS₄ tetrahedron, angles 106 to 115°]", "Y": "6 S (4 at 2.73 and 2 at 2.75 Å) [YS₆ octahedron, angles 87 to 93°]", "Pa": "6 S (2 at 2.72 and 4 at 2.75 Å) [PaS₆ octahedron, angles 85 to 95°]", "S1": "1 Li at 2.55 Å, 1 Pa at 2.72 Å and 2 Y at 2.73 Å", "S2": "1 Li at 2.58 Å, 1 Y at 2.75 Å and 2 Pa at 2.75 Å"}, "shortest_distances_of_other_pairs_Å": {"Y–Y": 3.92, "Y–Pa": 3.97}, "lowest_mixture_of_other_formulas": [{"formula": "LiYS2", "space_group": "R-3m", "share_of_atoms": 0.571, "formation_energy_eV_per_atom": -2.136, "structure_is_from": "the Materials Project"}, {"formula": "PaS2", "space_group": "P-62m", "share_of_atoms": 0.429, "formation_energy_eV_per_atom": -1.935, "structure_is_by_analogy": true}], "energy_above_that_mixture_meV_per_atom": 68}, "structure": {"cell": {"a": 7.841, "b": 8.104, "c": 11.187}, "sites": [["Li", "4e", 0, 0.25, 0.6348], ["Y", "4c", 0.25, 0.25, 0.25], ["Pa", "4a", 0, 0, 0], ["S", "8h", 0, 0.0151, 0.2427], ["S", "8i", 0.2376, 0.25, 0.0043]], "relaxed_in": "r²SCAN+rVV10", "before_relaxation": {"source": "a calculated one from the Alexandria database", "space_group": "Imma", "cell": {"a": 7.91, "b": 8.037, "c": 11.268}, "sites": [["Li", "4e", 0, 0.25, 0.632], ["Y", "4c", 0.25, 0.25, 0.25], ["Pa", "4a", 0, 0, 0], ["S", "8h", 0, 0.0125, 0.24], ["S", "8i", 0.2352, 0.25, 0.0054]]}}, "notes_on_the_results": {"notes": ["Another state ties with parallel spins, which are shown by convention.", "The lowest orders that were compared lie within 1 meV per magnetic atom of each other, so in this method the crystal would order only below about 10 K, if at all, unless other pairs of spins couple more strongly.", "Through its 4 S, Li shares corners with 6 Y and 6 Pa. Through its 6 S, Y shares edges with 2 Y and 4 Pa, and corners with 6 Li. Through its 6 S, Pa shares edges with 4 Y and 2 Pa, and corners with 6 Li.", "The magnetic order is undecided, since the lowest states are too close to rank with confidence.", "The gap depends on the order: in r²SCAN+rVV10 and on the same k-points, another state, with opposed spins and no net moment, has a gap that is 0.19 eV wider.", "The band gap is direct, at Γ. Both edges of the gap belong to the majority spin. r²SCAN puts the filled 5f levels of protactinium too high and the empty ones too low, so the real gap may be much wider than r²SCAN's."]}, "run_times": {"relaxation_and_ground_state": ["The learned potential PET-MAD, first guess at the structure, which DFT may not use (14 atoms): 8 s on 4 vCPUs (AMD EPYC).", "r²SCAN+rVV10 single point, 4 runs (14 atoms): from 14 s (45 k-points, light settings) to 32 s (48 k-points, spin-polarised, light settings) on 4 vCPUs (Intel Xeon), summing to 1.7 min.", "r²SCAN+rVV10 single point, 10 runs (spin-polarised): from 4 s (14 atoms, 45 k-points, light settings) to 44 s (28 atoms, 32 k-points, light settings) on 16 vCPUs, summing to 2.9 min.", "r²SCAN+rVV10 relaxation (14 atoms, 5×5×5 k-mesh, spin-polarised, 5 steps): 11 s on 16 vCPUs (AMD EPYC).", "r²SCAN+rVV10 single point with band energies, 3 runs (14 atoms, spin-polarised): from 11 s (45 k-points, bands at 12 k-points) to 52 s (128 k-points, bands at 92 k-points) on 16 vCPUs (Intel Xeon), summing to 78 s.", "r²SCAN+rVV10+SOC single point with band energies, 2 runs (14 atoms, 45 k-points): 20 s (with a search for the band edges over many further k-points) and 21 s (bands at 12 k-points) on 16 vCPUs (Intel Xeon).", "Together these used 88 vCPU-minutes."]}}